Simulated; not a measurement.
{"formula": "Cs3Ta(O2)4", "space_group": "I-42m", "property": "Seebeck coefficient against doping and temperature", "of": {"carriers": "electrons"}, "method": {"name": "Boltzmann equation at a constant relaxation time, on HSE06's bands with spin–orbit coupling", "program": "The DFT code and BoltzTraP2 26.3.1", "known_error": "In our only tests with gaps over 1 eV in r²SCAN, on three oxides and TiCoSb, whose gaps reach 2.2 eV, it fell short of all 14 measured coefficients, typically by a third. Our tests had bands that were fitted to HSE06's levels at fewer k-points."}, "notes": ["Each mass is that of one parabolic band with as many electrons and the same conductivity or Seebeck coefficient.", "The values without an axis are for grains of all orientations side by side.", "While one sign of carrier conducts, the coefficient depends on how the relaxation time changes with energy, and not on its length. The second set of values has scattering in proportion to the density of states, which in doped crystals missed measurements by more, nearly always falling short, and sometimes had the wrong sign.", "The highest power factor is sought among the dopings of 10¹⁷ to 10²¹ per cm³ that give the coefficient the carriers' own sign, and leave the Fermi level within 0.5 eV of the gap.", "Doping only moves the Fermi level in the static crystal's bands, which is crude at 10²¹ per cm³. Phonon drag and polarons are left out, and whether the crystal can be so doped or so heated isn't calculated.", "The remaining notes are on the crystal's structure and ground state.", "In a wide-gap oxide of Ti, V, Nb, Ta, Mo or W, the gap in r²SCAN is typically 0 to 15% below the measured edge of absorption, by our tests."], "structure": {"cell": {"a": 7.435, "c": 8.292}, "sites": [["Cs", "2a", 0, 0, 0], ["Cs", "4d", 0, 0.5, 0.25], ["Ta", "2b", 0, 0, 0.5], ["O", "8i", 0.1294, 0.1294, 0.3227], ["O", "8i", 0.1953, 0.1953, 0.4821]], "relaxed_in": "r²SCAN", "starting_structure": "a calculated one from the Materials Project"}, "values": {"net_doping_per_cm3": [1e+18, 1e+19, 1e+20, 1e+21], "seebeck_coefficient_microvolt_per_K": {"300 K": [-596, -398, -209, -72], "600 K": [-692, -494, -299, -126], "900 K": [-746, -548, -351, -164]}, "seebeck_coefficient_with_scattering_by_density_of_states_microvolt_per_K": {"300 K": [-524, -329, -150, -21], "600 K": [-622, -424, -230, -59], "900 K": [-680, -482, -285, -100]}, "seebeck_coefficient_by_axis_microvolt_per_K": {"a": {"300 K": [-592, -394, -206, -63], "600 K": [-682, -484, -288, -110], "900 K": [-729, -531, -334, -143]}, "c": {"300 K": [-602, -404, -212, -83], "600 K": [-705, -507, -312, -144], "900 K": [-764, -566, -370, -184]}}, "conductivity_over_relaxation_time_1e18_per_ohm_m_s": {"300 K": [0.024, 0.24, 2.3, 18], "600 K": [0.019, 0.19, 1.8, 15], "900 K": [0.014, 0.14, 1.4, 11]}, "conductivity_over_relaxation_time_by_axis_1e18_per_ohm_m_s": {"a": {"300 K": [0.02, 0.2, 2.0, 15], "600 K": [0.015, 0.15, 1.5, 11], "900 K": [0.011, 0.11, 1.0, 8.3]}, "c": {"300 K": [0.03, 0.3, 3.0, 24], "600 K": [0.026, 0.26, 2.5, 22], "900 K": [0.02, 0.2, 2.0, 18]}}, "fermi_level_above_the_conduction_band_bottom_eV": {"300 K": [-0.11, -0.05, 0.02, 0.14], "600 K": [-0.29, -0.17, -0.04, 0.11], "900 K": [-0.5, -0.32, -0.14, 0.07]}, "conductivity_mass_in_electron_masses": {"300 K": [1.2, 1.2, 1.2, 1.6], "600 K": [1.5, 1.5, 1.5, 1.9], "900 K": [2.0, 2.0, 2.1, 2.5]}, "seebeck_mass_in_electron_masses": {"300 K": [2.2, 2.2, 2.2, 2.5], "600 K": [2.3, 2.3, 2.3, 2.4], "900 K": [2.4, 2.4, 2.4, 2.3]}, "highest_power_factor_over_relaxation_time_1e10_W_per_m_K2_s": {"300 K": 11, "600 K": 25, "900 K": 31}, "doping_at_that_power_factor_per_cm3": {"300 K": 2e+20, "600 K": 6e+20, "900 K": 8e+20}, "seebeck_coefficient_at_that_power_factor_microvolt_per_K": {"300 K": -150, "600 K": -162, "900 K": -182}, "gap_of_these_bands_eV": 5.41}, "ground_state": {"method": "r²SCAN", "program": "dft", "energy_above_hull_meV_per_atom": 102, "magnetic_order": "none"}, "notes_on_the_results": {"notes": ["HSE06's levels were calculated at every k-point. A rough fit to them, from r²SCAN's bands, served only to choose the first of those k-points.", "The bands have a gap of 5.41 eV, against a gap of 3.90 eV in r²SCAN with spin–orbit coupling.", "Within 0.3 eV of their bottom, the conduction bands have minima at the zone-boundary point k = (0, 0, 1) (one valley), at a point near k = (0.01, 0, 0.57) (2 valleys, 0.02 eV higher) and at a point near k = (0, 0, 0.72) (2 valleys, 0.12 eV higher). Here k is in the reciprocal axes of the conventional cell. Valleys with a barrier of under 15 meV between them count as one. Where two bands cross, the interpolation can make the crossing look like a valley.", "The sums count the calculated bands' states within 1.2 eV of the band edges, with BoltzTraP2's limit on the Fermi function's argument (fd._FD_XMAX) set to 60. For the second set, our script finds the mean squared velocity at each energy in bins of 0.005 meV, on up to eight randomly shifted k-meshes.", "BoltzTraP2 interpolated the bands from 74 k-points that symmetry leaves distinct, and misses further points near the edges by about 1 meV. As a check, the sums were repeated with those further points in the interpolation, with other random shifts. That changes the given tables of Seebeck coefficients and conductivities by 2% or less, with a coefficient's size taken as at least 86 μV/K and at most 500."]}, "run_times": {"this_property": ["r²SCAN+SOC single point with band energies, 6 runs (12 atoms, 45 k-points): from 9 s (bands at 27 k-points) to 51 s (bands at 82 k-points) on 16 vCPUs, summing to 2.4 min.", "r²SCAN+SOC single point with band energies (12 atoms, 45 k-points, bands at 5 k-points): 11 s on 4 vCPUs (AMD EPYC).", "Gaussian-process model of a hybrid's correction to the bands, 5 runs: 1 to 7 s each on 4 vCPUs (AMD EPYC), summing to 19 s.", "HSE06+SOC single point with band energies, 4 runs (12 atoms, 16 k-points, light settings): from 2.9 min to 5.0 min (both of those: bands at 20 k-points) on 16 vCPUs (Intel Xeon), summing to 17 min.", "HSE06+SOC single point with band energies, 2 runs (12 atoms, 16 k-points, light settings): 2.7 min (bands at 6 k-points) and 25 min (bands at 166 k-points) on 16 vCPUs (Intel Xeon).", "BoltzTraP2, band interpolation and Boltzmann transport, 2 runs (12 atoms, 20 bands): 28 s (74 irreducible k-points) and 39 s (114 irreducible k-points) on 4 vCPUs (AMD EPYC).", "BoltzTraP2, band interpolation and search for valleys (12 atoms, 20 bands, 74 irreducible k-points): 4 s on 4 vCPUs (AMD EPYC).", "Together these used 13 vCPU-hours."]}}